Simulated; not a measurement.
{"formula": "Mo4Co2C", "space_group": "Fd-3m", "property": "orbital make-up of the electronic states", "method": {"name": "r²SCAN, with Löwdin's projections of the states", "program": "our DFT code", "known_error": "In our tests on 61 crystals, our DFT code and VASP agreed within 0.05 eV on a centre and 1 point on a share nine times in ten, but another choice of orbitals often changes a share by 10 to 60% of itself, and typically moves a centre by 0.1 eV, or by 0.3 for an early metal's d and 0.7 for a metal's p."}, "notes": ["Our DFT code projects the states on free atoms' orbitals, made orthogonal by Löwdin's method, and our own script averages over energy, so counts and shares are approximate.", "A shell's centre is the mean energy of the middle 80% of its filled states, over all its element's atoms, and its marks are the means around their 10% and 90% points. Its count includes its share of the bonds, so a formally empty shell has one too.", "Energies are from the Fermi level, and states are counted down to −12 eV, or −17 for Mo 4d and C 2p. A shell may have gaps between its marks, so its centre is a mean and needn't be a level. Weight in a distant band can pull a mark far out, and the centre too.", "Densities of states are of both spins, and are converged to about 5%, except beside narrow peaks and in dips. Those at the Fermi level are averaged over about 0.1 eV, so beside a steep edge they take in its tail.", "The rest of the states lies in shells that aren't named, such as most elements' outer s, or in no orbital, as between the atoms. Most metals' empty p shells aren't projected on, so their neighbours' counts and shares take in part of that weight.", "The remaining notes are on the crystal's structure and ground state.", "r²SCAN puts the magnetic metals Cr, Fe and Co too low in energy beside many of their compounds, so one that has been made can seem unstable, most of all where that element is among its competing phases.", "r²SCAN can give a metal moments that are too large, or that the real one lacks, and can choose the wrong order."], "structure": {"origin_choice": 2, "cell": {"a": 11.242}, "sites": [["Mo", "16c", 0, 0, 0], ["Mo", "48f", 0.4353, 0.125, 0.125], ["Co", "32e", 0.2059, 0.2059, 0.2059], ["C", "16d", 0.5, 0.5, 0.5]], "relaxed_in": "r²SCAN", "starting_structure": "a calculated one from the Materials Project"}, "values": {"filled_shells": {"Mo 4d": {"electrons_per_atom": 5.2, "centre_eV": -3.11, "lower_mark_eV": -5.8, "upper_mark_eV": -0.7}, "Co 3d": {"electrons_per_atom": 7.8, "centre_eV": -2.37, "lower_mark_eV": -4.3, "upper_mark_eV": -0.6}, "C 2p": {"electrons_per_atom": 3.2, "centre_eV": -5.21, "lower_mark_eV": -6.8, "upper_mark_eV": -2.8}}, "states_at_the_fermi_level_per_eV_per_atom": 0.52, "mean_states_per_eV_per_atom_in_ranges_from_the_fermi_level": {"−1.5 to 0 eV": 0.97, "−0.3 to 0 eV": 0.64, "0 to 0.3 eV": 0.7, "0 to 1.5 eV": 0.77}, "shares_at_the_fermi_level_percent": {"Mo 4d": 64, "Co 3d": 26, "C 2p": 2, "the rest": 8}, "states_at_the_fermi_level_per_eV_per_atom_of_its_element": {"Mo 4d": 0.58, "Co 3d": 0.46, "C 2p": 0.087}}, "ground_state": {"method": "r²SCAN", "program": "our DFT code", "energy_above_hull_meV_per_atom": 47, "magnetic_order": "ferromagnetic"}, "notes_on_the_results": {"notes": ["Within 1.5 eV of the Fermi level the density of states, per eV and atom and averaged over about 0.1 eV, is highest (1.33) at −0.75 eV. Within 1.5 eV of the Fermi level it is lowest (0.48) at −0.05 eV."]}, "run_times": {"this_property": ["Our DFT code, r²SCAN single point with density of states (28 atoms, 6×6×6 k-mesh, 10×10×10 k-mesh for the density of states, spin-polarised): 1.7 min on 16 vCPUs (AMD EPYC)."]}}